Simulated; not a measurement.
{"formula": "Ti2NbZn2", "space_group": "P-1", "property": "orbital make-up of the electronic states", "method": {"name": "r²SCAN, with Löwdin's projections of the states", "program": "our DFT code", "known_error": "In our tests on 61 crystals, our DFT code and VASP agreed within 0.05 eV on a centre and 1 point on a share nine times in ten, but another choice of orbitals often changes a share by 10 to 60% of itself, and typically moves a centre by 0.1 eV, or by 0.3 for an early metal's d and 0.7 for a metal's p."}, "notes": ["Our DFT code projects the states on free atoms' orbitals, made orthogonal by Löwdin's method, and our own script averages over energy, so counts and shares are approximate.", "A shell's centre is the mean energy of the middle 80% of its filled states, over all its element's atoms, and its marks are the means around their 10% and 90% points. Its count includes its share of the bonds, so a formally empty shell has one too.", "In our tests against measurement (in arXiv:1505.05245 and arXiv:2007.11150), r²SCAN put the d states of Zn and Cd 1.6 to 3.2 eV too high.", "Energies are from the Fermi level, and states are counted down to −17 eV. A shell may have gaps between its marks, so its centre is a mean and needn't be a level. Weight in a distant band can pull a mark far out, and the centre too.", "Densities of states are of both spins, and are converged to about 5%, except beside narrow peaks and in dips. Those at the Fermi level are averaged over about 0.1 eV, so beside a steep edge they take in its tail.", "The rest of the states lies in shells that aren't named, such as most elements' outer s, or in no orbital, as between the atoms. Most metals' empty p shells aren't projected on, so their neighbours' counts and shares take in part of that weight."], "values": {"filled_shells": {"Ti 3d": {"electrons_per_atom": 3.0, "centre_eV": -1.33, "lower_mark_eV": -3.8, "upper_mark_eV": -0.3}, "Nb 4d": {"electrons_per_atom": 4.8, "centre_eV": -1.68, "lower_mark_eV": -4.3, "upper_mark_eV": -0.5}, "Zn 3d": {"electrons_per_atom": 9.9, "centre_eV": -7.24, "lower_mark_eV": -7.6, "upper_mark_eV": -7.0}}, "states_at_the_fermi_level_per_eV_per_atom": 0.78, "mean_states_per_eV_per_atom_in_ranges_from_the_fermi_level": {"−1.5 to 0 eV": 0.99, "−0.3 to 0 eV": 0.79, "0 to 0.3 eV": 0.77, "0 to 1.5 eV": 0.85}, "shares_at_the_fermi_level_percent": {"Ti 3d": 63, "Nb 4d": 19, "Zn 3d": 1, "the rest": 17}, "states_at_the_fermi_level_per_eV_per_atom_of_its_element": {"Ti 3d": 1.22, "Nb 4d": 0.73, "Zn 3d": 0.021}}, "structure": {"cell": {"a": 4.836, "b": 5.268, "c": 7.415, "alpha": 107.33, "beta": 92.28, "gamma": 115.79}, "sites": [["Ti", "2i", 0.0034, 0.3787, 0.1466], ["Ti", "2i", 0.3677, 0.3607, 0.6298], ["Nb", "2i", 0.2049, 0.9936, 0.2415], ["Zn", "2i", 0.2048, 0.7745, 0.545], ["Zn", "2i", 0.4261, 0.2249, 0.9561]], "relaxed_in": "r²SCAN", "starting_structure": "a calculated one from the Alexandria database"}, "ground_state": {"method": "r²SCAN", "program": "our DFT code", "energy_above_hull_meV_per_atom": 115, "magnetic_order": "none"}, "notes_on_the_results": {"notes": ["Within 1.5 eV of the Fermi level the density of states, per eV and atom and averaged over about 0.1 eV, is highest (1.25) at −0.80 eV. Within 1.5 eV of the Fermi level it is lowest (0.72) at −0.15 eV."]}, "run_times": {"this_property": ["Our DFT code, r²SCAN single point with density of states (10 atoms, 320 k-points, 2,250-point k-mesh for the density of states): 47 s on 16 vCPUs (AMD EPYC)."]}}